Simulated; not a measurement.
{"formula": "CuAl2O4", "space_group": "Fd-3m", "property": "orbital make-up of the electronic states", "method": {"name": "r²SCAN, with Löwdin's projections of the states", "program": "our DFT code", "known_error": "In our tests on 61 crystals, our DFT code and VASP agreed within 0.05 eV on a centre and 1 point on a share nine times in ten, but another choice of orbitals often changes a share by 10 to 60% of itself, and typically moves a centre by 0.1 eV, or by 0.3 for an early metal's d and 0.7 for a metal's p."}, "notes": ["Our DFT code projects the states on free atoms' orbitals, made orthogonal by Löwdin's method, and our own script averages over energy, so counts and shares are approximate.", "A shell's centre is the mean energy of the middle 80% of its filled states, over all its element's atoms, and its marks are the means around their 10% and 90% points. Its count includes its share of the bonds, so a formally empty shell has one too.", "What a shell has below the lowest energy that is counted, as in the 2s bands of N, O and F, is left out, so its count can be short.", "Energies are from the Fermi level, and states are counted down to −12 eV. A shell may have gaps between its marks, so its centre is a mean and needn't be a level. Weight in a distant band can pull a mark far out, and the centre too.", "Densities of states are of both spins, and are converged to about 5%, except beside narrow peaks and in dips. Those at the Fermi level are averaged over about 0.1 eV, so beside a steep edge they take in its tail.", "The rest of the states lies in shells that aren't named, such as most elements' outer s, or in no orbital, as between the atoms. Most metals' empty p shells aren't projected on, so their neighbours' counts and shares take in part of that weight.", "The remaining notes are on the crystal's structure and ground state.", "A real form can lie above another if it is made at high pressure or temperature. DFT can also misrank two forms, as r²SCAN puts rutile above anatase, and hcp Co above bcc.", "Without a U, r²SCAN can turn an insulating oxide or halide with moments into a metal.", "r²SCAN can give a metal moments that are too large, or that the real one lacks, and can choose the wrong order."], "caution": "The crystal's structure or ground state is in some doubt; see the notes after the results.", "values": {"filled_shells": {"Cu 3d": {"electrons_per_atom": 9.2, "centre_eV": -2.3, "lower_mark_eV": -4.9, "upper_mark_eV": -0.5}, "Al 3p": {"electrons_per_atom": 0.7, "centre_eV": -4.92, "lower_mark_eV": -6.6, "upper_mark_eV": -2.5}, "O 2p": {"electrons_per_atom": 5.2, "centre_eV": -4.02, "lower_mark_eV": -6.7, "upper_mark_eV": -1.5}}, "states_at_the_fermi_level_per_eV_per_atom": 0.068, "mean_states_per_eV_per_atom_in_ranges_from_the_fermi_level": {"−1.5 to 0 eV": 0.47, "−0.3 to 0 eV": 0.43, "0 to 0.3 eV": 0.064, "0 to 1.5 eV": 0.096}, "shares_at_the_fermi_level_percent": {"Cu 3d": 58, "O 2p": 39, "the rest": 2}, "states_at_the_fermi_level_per_eV_per_atom_of_its_element": {"Cu 3d": 0.28, "Al 3p": 0.001, "O 2p": 0.046}}, "structure": {"origin_choice": 2, "cell": {"a": 8.081}, "sites": [["Cu", "8a", 0.125, 0.125, 0.125], ["Al", "16d", 0.5, 0.5, 0.5], ["O", "32e", 0.2643, 0.2643, 0.2643]], "relaxed_in": "r²SCAN", "starting_structure": "a calculated one from the Materials Project"}, "ground_state": {"method": "r²SCAN", "program": "our DFT code", "energy_above_hull_meV_per_atom": 74, "magnetic_order": "antiferromagnetic", "kind_of_order_is_decided_in_this_method": false}, "notes_on_the_results": {"notes": ["Within 1.5 eV of the Fermi level the density of states, per eV and atom and averaged over about 0.1 eV, is highest (0.91) at −0.65 eV. It stays above half of that from −0.83 to −0.53 eV. Within 1.5 eV of the Fermi level it is lowest (0.000) at the upper end of that range.", "The remaining notes are on the crystal's structure and ground state.", "Another structure of this formula, one from the Materials Project in space group Cm, lies 8 meV per atom below the crystal.", "The magnetic order is undecided, since the lowest states are too close to rank with confidence.", "A distortion to a lower symmetry strains the crystal by up to 1.9% and shifts atoms by up to 0.05 Å, which is averaged out in the structure that is given."]}, "run_times": {"this_property": ["Our DFT code, r²SCAN single point with density of states (14 atoms, 8×8×8 k-mesh, 14×14×14 k-mesh for the density of states, spin-polarised): 39 s on 16 vCPUs (AMD EPYC)."]}}